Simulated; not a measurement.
{"formula": "C11H5F4NO", "space_group": "P-1", "property": "electric field gradients and quadrupole couplings", "method": {"name": "r²SCAN+rVV10", "program": "dft", "known_error": "In our tests on 74 crystals, 83 quadrupole couplings of various elements lay typically 10% from the measured ones, and within 25% four times in five, though small ones can be far off."}, "notes": ["The gradients are for atoms at rest. Vzz is the tensor's principal value of largest size. A coupling is the size of eQVzz/h, for the isotope's tabulated quadrupole moment Q (Stone, IAEA, INDC(NDS)-0833, 2021). A site's number counts its element's sites in the structure's order.", "Our tests had no ²H, and no ¹⁴N in a molecule. Where water or a CH₃, NH₃ or NH₄ group turns, a measured coupling is an average, and can be far smaller.", "The remaining notes are on the crystal's structure and ground state.", "In a crystal of molecules, the gap in r²SCAN+rVV10 was typically 35 to 45% narrower than by G₀W₀ in our tests."], "structure": {"cell": {"a": 4.93, "b": 7.047, "c": 13.054, "alpha": 100.26, "beta": 96.89, "gamma": 99.53}, "sites": [["C", "2i", 0.0102, 0.2875, 0.0904], ["C", "2i", 0.0293, 0.1243, 0.1475], ["C", "2i", 0.0356, 0.8092, 0.2514], ["C", "2i", 0.0465, 0.6547, 0.3055], ["C", "2i", 0.1928, 0.191, 0.8249], ["C", "2i", 0.1965, 0.0364, 0.8749], ["C", "2i", 0.2555, 0.1287, 0.2219], ["C", "2i", 0.2631, 0.9727, 0.2756], ["C", "2i", 0.2714, 0.6546, 0.378], ["C", "2i", 0.4902, 0.9701, 0.3515], ["C", "2i", 0.4978, 0.8141, 0.4005], ["H", "2i", 0.2341, 0.5065, 0.0373], ["H", "2i", 0.373, 0.0371, 0.933], ["H", "2i", 0.3658, 0.3141, 0.8422], ["H", "2i", 0.4282, 0.2523, 0.2416], ["H", "2i", 0.4313, 0.3564, 0.0928], ["O", "2i", 0.2215, 0.686, 0.9478], ["N", "2i", 0.2474, 0.4033, 0.083], ["F", "2i", 0.1698, 0.4964, 0.7126], ["F", "2i", 0.2784, 0.5073, 0.428], ["F", "2i", 0.2832, 0.1901, 0.5301], ["F", "2i", 0.2947, 0.8787, 0.6242]], "relaxed_in": "r²SCAN+rVV10", "starting_structure": "a measured one from the Crystallography Open Database"}, "values": {"sites": {"C1": {"Vzz_1e21_V_per_m2": 3.77, "asymmetry": 0.33}, "C2": {"Vzz_1e21_V_per_m2": 2.28, "asymmetry": 0.5}, "C3": {"Vzz_1e21_V_per_m2": 2.07, "asymmetry": 0.37}, "C4": {"Vzz_1e21_V_per_m2": 4.37, "asymmetry": 0.55}, "C5": {"Vzz_1e21_V_per_m2": 2.72, "asymmetry": 0.36}, "C6": {"Vzz_1e21_V_per_m2": 3.12, "asymmetry": 0.2}, "C7": {"Vzz_1e21_V_per_m2": 2.91, "asymmetry": 0.22}, "C8": {"Vzz_1e21_V_per_m2": 1.79, "asymmetry": 0.36}, "C9": {"Vzz_1e21_V_per_m2": 3.89, "asymmetry": 0.63}, "C10": {"Vzz_1e21_V_per_m2": 4.09, "asymmetry": 0.65}, "C11": {"Vzz_1e21_V_per_m2": 4.14, "asymmetry": 0.48}, "H1": {"Vzz_1e21_V_per_m2": 2.92, "asymmetry": 0.19, "isotope": "2H", "quadrupole_coupling_size_MHz": 0.202, "highest_NQR_line_MHz": 0.161}, "H2": {"Vzz_1e21_V_per_m2": 2.87, "asymmetry": 0.04, "isotope": "2H", "quadrupole_coupling_size_MHz": 0.199, "highest_NQR_line_MHz": 0.151}, "H3": {"Vzz_1e21_V_per_m2": 2.89, "asymmetry": 0.06, "isotope": "2H", "quadrupole_coupling_size_MHz": 0.2, "highest_NQR_line_MHz": 0.153}, "H4": {"Vzz_1e21_V_per_m2": 2.85, "asymmetry": 0.07, "isotope": "2H", "quadrupole_coupling_size_MHz": 0.197, "highest_NQR_line_MHz": 0.151}, "H5": {"Vzz_1e21_V_per_m2": 3.23, "asymmetry": 0.17, "isotope": "2H", "quadrupole_coupling_size_MHz": 0.223, "highest_NQR_line_MHz": 0.177}, "O": {"Vzz_1e21_V_per_m2": -13.6, "asymmetry": 0.52, "isotope": "17O", "quadrupole_coupling_size_MHz": 8.42, "highest_NQR_line_MHz": 2.41}, "N": {"Vzz_1e21_V_per_m2": -5.98, "asymmetry": 0.33, "Vzz_axis": "at 83° to the line to its nearest atom, an H", "isotope": "14N", "quadrupole_coupling_size_MHz": 2.95, "highest_NQR_line_MHz": 2.46}, "F1": {"Vzz_1e21_V_per_m2": 28.3, "asymmetry": 0.14}, "F2": {"Vzz_1e21_V_per_m2": 28.9, "asymmetry": 0.18}, "F3": {"Vzz_1e21_V_per_m2": 29.0, "asymmetry": 0.16}, "F4": {"Vzz_1e21_V_per_m2": 28.3, "asymmetry": 0.16}}}, "ground_state": {"method": "r²SCAN+rVV10", "program": "dft", "energy_above_hull_meV_per_atom": 285, "magnetic_order": "none"}, "notes_on_the_results": {"notes": ["By Löwdin's projections, N's p orbital along the axis of Vzz holds 1.62 electrons, and the two across it 1.30 each on average. These counts move charge from anions to cations, so they compare only between sites with like neighbours, and to about 0.03 electron. In our tests such counts followed large changes of a gradient, but not always those of about 10%."]}, "run_times": {"this_property": ["r²SCAN+rVV10 single point with electric field gradients (44 atoms, 120 k-points): 25 s on 16 vCPUs (AMD EPYC).", "r²SCAN+rVV10 single point (44 atoms, 120 k-points): 37 s on 16 vCPUs (AMD EPYC).", "Together these used 17 vCPU-minutes."]}}